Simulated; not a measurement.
{"formula": "NiCo3As3S5", "space_group": "R3", "property": "relaxed structure and formation energy", "method": {"name": "r²SCAN", "program": "dft", "known_error": "On magnetic metals in our tests, it missed measured formation enthalpies by 0.08 eV per atom and volumes by 2% on average. Its competing phases and elements may have used any of our builds. Put on one zero, their energies agreed within 0.13 meV per atom in nine of ten, but about one magnetic run in fifty ended in another state."}, "notes": ["A learned potential took the relaxation's first steps, and DFT finished it. No distortion of lower symmetry was looked for, except any that an order of spins or orbitals brings, so the crystal may be unstable against one.", "The hull is built from a list of measured and predicted phases of these elements, in the same method. Most of those were relaxed by a learned potential and then loosely by DFT, which in a few left the potential's cell as it was.", "In our tests the cohesive energies of 22 transition metals missed by 0.4 eV per atom on average, and a compound carries its elements' errors in proportion.", "The states at the Fermi level are averaged over about 0.1 eV.", "A label such as S1 counts that element's sites, in the structure's order.", "Our list of phases has no other structure of this formula, so none was compared.", "r²SCAN can give a metal moments that are too large, or that the real one lacks, and can choose the wrong order."], "caution": "Some of these results are doubtful; see the notes after them.", "structure": {"cell": {"a": 7.913, "c": 9.656}, "sites": [["Ni", "3a", 0, 0, 0], ["Co", "9b", 0.0002, 0.5059, 0.9922], ["As", "9b", 0.0077, 0.2554, 0.8657], ["S", "3a", 0, 0, 0.3794], ["S", "3a", 0, 0, 0.6049], ["S", "9b", 0.0875, 0.6779, 0.7895]], "relaxed_in": "r²SCAN", "before_relaxation": {"source": "a calculated one, made by putting other elements into a structure from the Materials Project or the Crystallography Open Database and relaxing it with the learned potential PET-OMat", "space_group": "R3", "cell": {"a": 7.874, "c": 9.744}, "sites": [["Ni", "3a", 0, 0, 0], ["Co", "9b", 0.0009, 0.5083, 0.9908], ["As", "9b", 0.0036, 0.2539, 0.8644], ["S", "3a", 0, 0, 0.3742], ["S", "3a", 0, 0, 0.609], ["S", "9b", 0.0859, 0.6758, 0.7882]]}}, "values": {"formation_energy_eV_per_atom": -0.417, "energy_above_hull_meV_per_atom": 52, "cohesive_energy_eV_per_atom": 3.93, "band_gap_eV": 0.0, "states_at_fermi_level_per_eV_per_atom": 0.26, "unenhanced_sommerfeld_coefficient_mJ_per_K2_per_mol_of_atoms": 0.62, "density_g_per_cm3": 5.9, "volume_Å3_per_atom": 14.54, "magnetic_order": "ferromagnetic", "kind_of_order_is_decided_in_this_method": true, "net_moment_μB_per_formula_unit": 2.0, "dimensions_of_bonding": 3, "is_polar": true, "nearest_neighbours_Å": {"S–S": 2.18, "As–S": 2.28, "Co–S": 2.28, "Ni–S": 2.32}, "neighbours": {"Ni": "3 S at 2.32 Å and 3 As at 2.38 Å [NiS₃As₃ octahedron, angles 85 to 96°]", "Co": "4 S (1 at 2.28, 1 at 2.30 and 2 at 2.34 Å) and 2 As at 2.35 Å [CoS₄As₂ octahedron, angles 84 to 96°]", "As": "1 S at 2.28 Å, 2 Co at 2.35 Å and 1 Ni at 2.38 Å", "S1": "1 S at 2.18 Å and 3 Co at 2.34 Å", "S2": "1 S at 2.18 Å and 3 Co at 2.34 Å", "S3": "1 As at 2.28 Å, 2 Co at 2.28 and 2.30 Å and 1 Ni at 2.32 Å"}, "shortest_distances_of_other_pairs_Å": {"Ni–Co": 3.89, "Co–Co": 3.9}, "lowest_mixture_of_other_formulas": [{"formula": "CoAsS", "space_group": "Pmn2_1", "share_of_atoms": 0.75, "formation_energy_eV_per_atom": -0.482, "structure_is_from": "the Materials Project"}, {"formula": "NiS2", "space_group": "Pa-3", "share_of_atoms": 0.25, "formation_energy_eV_per_atom": -0.429, "structure_is_from": "the Materials Project"}], "energy_above_that_mixture_meV_per_atom": 52}, "notes_on_the_results": {"notes": ["Through its 3 S, Ni shares corners with 6 Co. Through its 4 S, Co shares corners with 2 Ni and 6 Co (Co–S–Co 115 to 117°). That count leaves out As.", "The formation energy is relative to ferromagnetic fcc Ni, ferromagnetic fcc Co (lower in r²SCAN than its usual form), black As (not its usual form) and orthorhombic S₈.", "The Ni ions lie on a symmetry axis and, by a rough count from the net moment, may have their d level partly filled, and no run started from a Jahn–Teller distortion that alternates from ion to ion. So r²SCAN could have missed a gap that needs such a distortion, or an order of the orbitals or charges."]}, "run_times": {"relaxation_and_ground_state": ["The learned potential PET-OMat, first guess at the structure, which DFT may not use (12 atoms): 10 s on 4 vCPUs (AMD EPYC).", "r²SCAN single point, 2 runs (12 atoms): 15 s (196 k-points, light settings) and 17 s (54 k-points, spin-polarised) on 4 vCPUs (AMD EPYC).", "r²SCAN single point, 19 runs (spin-polarised): from 10 s (12 atoms, 196 k-points, light settings) to 1.9 min (24 atoms, 280 k-points) on 16 vCPUs (AMD EPYC), summing to 11 min.", "r²SCAN relaxation, 2 runs (spin-polarised, 7 steps): 29 s (12 atoms, 250 k-points) and 3.5 min (24 atoms, 128 k-points) on 16 vCPUs (AMD EPYC).", "r²SCAN single point with band energies, 3 runs (12 atoms, 500 k-points, spin-polarised): from 32 s (bands at 76 k-points) to 51 s (bands at 246 k-points) on 16 vCPUs (AMD EPYC), summing to 2.0 min.", "Together these used 4.6 vCPU-hours."]}}